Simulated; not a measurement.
{"formula": "AgSeS2O8", "space_group": "C2/m", "property": "band gap", "method": {"name": "HSE06, without phonons or spin–orbit coupling", "program": "dft", "known_error": "We have no test on such magnets, and in our tests on 44 magnetic insulators of 3d metals HSE06 missed the measured gap by 0.7 eV on average."}, "notes": ["Whether the gap is direct is judged in the zone of the magnetic cell, which is twice as large as the crystal's primitive cell and folds its bands.", "The remaining notes are on the crystal's structure and ground state.", "r²SCAN+rVV10 can choose the wrong magnetic order, or give one to a crystal that really has none."], "caution": "The crystal's structure or ground state is in some doubt; see the notes after the results.", "values": {"band_gap_eV": 1.68, "gap_type": "indirect", "least_direct_gap_eV": 1.87, "sizes_of_the_largest_moments_within_atomic_spheres_μB": {"Se": 0.35}}, "structure": {"cell": {"a": 8.766, "b": 5.104, "c": 7.324, "beta": 100.25}, "sites": [["Ag", "2a", 0, 0, 0], ["Se", "2c", 0, 0, 0.5], ["S", "4i", 0.3748, 0, 0.263], ["O", "4i", 0.2907, 0, 0.0751], ["O", "4i", 0.2886, 0, 0.4125], ["O", "8j", 0.0148, 0.2608, 0.7162]], "relaxed_in": "r²SCAN+rVV10", "starting_structure": "a calculated one from the Alexandria database"}, "ground_state": {"method": "r²SCAN+rVV10", "program": "dft", "energy_above_hull_meV_per_atom": 111, "band_gap_eV": 0.6, "magnetic_order": "antiferromagnetic"}, "notes_on_the_results": {"notes": ["The remaining notes are on the crystal's structure and ground state.", "The crystal's relaxation moved far from the starting structure.", "The crystal's strongest bonds, judged by their lengths, formed layers before its relaxation, and now form a three-dimensional network."]}, "run_times": {"this_property": ["HSE06 single point with band energies (24 atoms, 24 k-points, bands at 6 k-points, spin-polarised): 44 s on 16 vCPUs (AMD EPYC)."]}}